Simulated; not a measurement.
{"formula": "Mg3Cu4P4", "space_group": "Immm", "property": "electric field gradients and quadrupole couplings", "method": {"name": "r²SCAN", "program": "dft", "known_error": "In our tests on 74 crystals, 83 quadrupole couplings of various elements lay typically 10% from the measured ones, and within 25% four times in five, though small ones can be far off."}, "notes": ["The gradients are for atoms at rest. Vzz is the tensor's principal value of largest size. A coupling is the size of eQVzz/h, for the isotope's tabulated quadrupole moment Q (Stone, IAEA, INDC(NDS)-0833, 2021). A site's number counts its element's sites in the structure's order."], "caution": "Some of these results are doubtful; see the notes after them.", "structure": {"cell": {"a": 3.846, "b": 6.632, "c": 12.56}, "sites": [["Mg", "2a", 0, 0, 0], ["Mg", "4j", 0.5, 0, 0.3767], ["Cu", "8l", 0, 0.2942, 0.3237], ["P", "4h", 0, 0.1901, 0.5], ["P", "4i", 0, 0, 0.2149]], "relaxed_in": "r²SCAN", "starting_structure": "a calculated one from the Alexandria database"}, "values": {"sites": {"Mg1": {"Vzz_1e21_V_per_m2": -1.12, "asymmetry": 0.15, "isotope": "25Mg", "quadrupole_coupling_size_MHz": 5.39, "highest_NQR_line_MHz": 1.61}, "Mg2": {"Vzz_1e21_V_per_m2": 0.39, "asymmetry": 0.7, "isotope": "25Mg", "quadrupole_coupling_size_MHz": 1.9, "highest_NQR_line_MHz": 0.527}, "Cu": {"Vzz_1e21_V_per_m2": 0.89, "asymmetry": 0.93, "Vzz_axis": "along a", "isotope": "63Cu", "quadrupole_coupling_size_MHz": 4.76, "highest_NQR_line_MHz": 2.7}, "P1": {"Vzz_1e21_V_per_m2": 9.46, "asymmetry": 0.21}, "P2": {"Vzz_1e21_V_per_m2": -4.46, "asymmetry": 0.18}}}, "ground_state": {"method": "r²SCAN", "program": "dft", "energy_above_hull_meV_per_atom": 91, "magnetic_order": "none"}, "notes_on_the_results": {"notes": ["By Löwdin's projections, Cu's d orbitals hold 9.76 electrons, and dxy + dx²−y² − (dxz + dyz)/2 − dz² is −0.01, with z along the axis of Vzz. These counts move charge from anions to cations, so they compare only between sites with like neighbours, and to about 0.03 electron. A positive imbalance makes Vzz more positive, but uneven p orbitals, which aren't counted, often outweigh it.", "At Mg1, Mg2, P1 and P2, a coarser mesh of k-points may change the gradient by up to a quarter, or by 0.04 × 10²¹ V/m² where it is small.", "Where the asymmetry is near 1, Vzz's sign and axis say little."]}, "run_times": {"this_property": ["r²SCAN single point with electric field gradients, 2 runs (11 atoms): 8 s (648 k-points) and 12 s (1,280 k-points) on 16 vCPUs (AMD EPYC).", "r²SCAN single point (11 atoms, 648 k-points): 11 s on 16 vCPUs (AMD EPYC).", "Together these used 8.3 vCPU-minutes."]}}